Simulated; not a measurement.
{"formula": "Ce3Au3Bi4", "space_group": "I-43d", "property": "a calculation that gave no result", "of": {"calculation": "harmonic phonons", "settings": {"functional": "r2SCAN", "listed": true}}, "method": {"name": "harmonic phonons, for the crystal as relaxed in r²SCAN+rVV10", "program": "dft"}, "notes": ["The remaining notes are on the crystal's structure and ground state.", "r²SCAN leaves the 4f electron of trivalent Ce at the Fermi level, which can make an insulator a metal. A partly filled 4f shell has several states in r²SCAN, and a calculation can end in one that is up to 0.1 eV per atom above the lowest.", "The ground state leaves out spin–orbit coupling, which may narrow or close its gap.", "In our tests on intermetallic compounds and pnictides of trivalent Ce, HSE06 narrowed the gap in over a third, and widened it in most others. So the gap in r²SCAN+rVV10 can be too wide as well as too narrow.", "r²SCAN+rVV10 can choose the wrong magnetic order, or give one to a crystal that really has none."], "caution": "The crystal's structure or ground state is in some doubt; see the notes after the results.", "structure": {"cell": {"a": 10.264}, "sites": [["Ce", "12a", 0.375, 0, 0.25], ["Au", "12b", 0.875, 0, 0.25], ["Bi", "16c", 0.0882, 0.0882, 0.0882]], "relaxed_in": "r²SCAN+rVV10", "starting_structure": "a calculated one from the Materials Project"}, "ground_state": {"method": "r²SCAN+rVV10", "program": "dft", "energy_above_hull_meV_per_atom": 0, "magnetic_order": "antiferromagnetic", "kind_of_order_is_decided_in_this_method": false}, "notes_on_the_results": {"notes": ["It was stopped before it finished.", "The remaining notes are on the crystal's structure and ground state.", "The magnetic order is undecided, since the lowest states are too close to rank with confidence.", "The gap depends on the order: in r²SCAN+rVV10 and on the same k-points, another state, with a net moment of 1.0 μB per formula unit, has a gap that is 0.05 eV narrower.", "The magnetic order is in doubt, since the runs that ranked the orders may have filled the orbitals differently."]}, "run_times": {"this_calculation": ["r²SCAN+rVV10 single point (20 atoms, 128 k-points, spin-polarised): 48 min on 16 vCPUs (AMD EPYC).", "r²SCAN+rVV10 single point (20 atoms, 128 k-points, spin-polarised): 2.7 h on 32 vCPUs (Intel Xeon).", "r²SCAN+rVV10 single point, with its SCF unconverged, 76 runs (spin-polarised): from 39 min (20 atoms, 128 k-points) to 2.7 h (40 atoms, 64 k-points) on 16 vCPUs (AMD EPYC), summing to 129 h.", "PBEsol+U single point, with its SCF unconverged (20 atoms, 3×3×3 k-mesh, spin-polarised): 10 min on 4 vCPUs (AMD EPYC).", "PBEsol+U single point, 3 runs (20 atoms, spin-polarised): from 2.2 min (80 k-points) to 4.8 min (3×3×3 k-mesh) on 16 vCPUs (AMD EPYC), summing to 10 min.", "PBEsol+U single point, 3 runs (20 atoms, 3×3×3 k-mesh, spin-polarised): from 1.7 min (light settings) to 3.3 min on 4 vCPUs (AMD EPYC), summing to 7.3 min.", "PBEsol+U search for the lowest filling of the orbitals, 2 runs (20 atoms, spin-polarised, light settings): 96 s (4 k-points) and 15 min (2×2×2 k-mesh) on 4 vCPUs (AMD EPYC).", "PBEsol+U relaxation, with its SCF unconverged (20 atoms, 32 k-points, spin-polarised, 2 steps): 6.0 min on 16 vCPUs (AMD EPYC).", "PBEsol+U relaxation (20 atoms, 32 k-points, spin-polarised, 4 steps): 15 min on 16 vCPUs (AMD EPYC).", "PBEsol+U single point with band energies, 3 runs (20 atoms, 80 k-points, spin-polarised): from 2.7 min (bands at 57 k-points) to 4.8 min (bands at 61 k-points) on 16 vCPUs (AMD EPYC), summing to 11 min.", "PBEsol+U DFPT permittivity and Born charges with their ground state, with its SCF unconverged (20 atoms, 80 k-points, spin-polarised): 8.8 min on 32 vCPUs (AMD EPYC).", "Together these used 2181 vCPU-hours."]}}